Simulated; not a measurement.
{"material": "Si₀.₀₆₂₅Ge₀.₉₃₇₅/Si₀.₅Ge₀.₅ on Si₀.₅Ge₀.₅(001)", "family": "junctions of silicon, germanium and tin", "design": {"substrate": "Si0.5Ge0.5", "face": "001", "first": "Si0.0625Ge0.9375", "second": "Si0.5Ge0.5"}, "junction": "Si₀.₀₆₂₅Ge₀.₉₃₇₅/Si₀.₅Ge₀.₅ on Si₀.₅Ge₀.₅(001)", "substrate": "Si0.5Ge0.5", "face": "001", "method": "VASP. Each layer is strained to the substrate's lattice and relaxed in r²SCAN+rVV10. Its band edges are HSE06's, plus the shift that spin–orbit coupling gives the valence edge in r²SCAN. A superlattice of the two, relaxed in r²SCAN, lines them up. An alloy's conduction edge is the centre of its lowest unfolded valley. Its valence edge comes from the centre of its cell's three top levels, split again by the standard three-band formula, with its parents' calculated splitting under this strain and the cell's own strength of spin–orbit coupling.", "check_against_measurements": {"summary": "Against 19 measured junctions on (001), the barrier for holes missed by 0.10 eV on average, which passed narrowly. Most were measured by only one laboratory each, 17 have pure silicon as one side, and only three differ in tin, by up to 10%. The four barriers for electrons all join silicon to alloys with at most 35% germanium, so those in germanium-rich or tin alloys are unchecked, as are junctions of germanium with its tin alloys, the (110) face and the gaps.", "properties": {"barrier for holes": {"bar": "met", "least_change_taken_as_resolved": "0.2 eV"}, "barrier for electrons": {"bar": "missed, with only four measured junctions against the six needed, though those were 0.05 eV off on average", "least_change_taken_as_resolved": "0.2 eV"}}}, "limits": "The atoms are at rest and the interfaces abrupt. Each layer is taken as coherent and uniform, whether or not it could be grown so. This method's gaps are mostly too small, by up to about 0.3 eV in cubic III–V compounds, 0.5 in cubic II–VI ones and 0.9 in ZnO, so it can close a narrow gap that is really open. Against the centre of the top levels in cells of 256 atoms, in r²SCAN without spin–orbit coupling, an alloy's valence edge was mostly within 0.04 eV, but up to 0.12 too low in alloys of very unlike anions, whose highest, partly localised level lay up to 0.18 above it. The small cell also mixes the valleys, so the conduction edge can lie 0.3 eV above the cell's lowest level, and is then uncertain by about 0.1.", "definition": "A barrier is the step in energy that a carrier meets in passing from the first layer into the second, as the mean of the superlattice's two interfaces. For electrons it is the second layer's conduction edge less the first's, and for holes the first layer's valence edge less the second's.", "barriers_eV": {"HSE06": {"electrons": -0.233, "holes": 0.426}, "HSE06 with spin–orbit coupling": {"electrons": -0.233, "holes": 0.46}}, "alignment_as_calculated": "of type II, with electrons in the second layer and holes in the first, whose edges lie 0.51 eV apart", "first_layer": {"material": "Si0.0625Ge0.9375", "cell": "one special quasirandom structure of 32 atoms", "unstrained_a_by_Vegards_law_A": 5.637, "mean_strain_in_plane_percent": -1.7, "strain_along_growth_axis_percent": 1.24, "mean_tensile_stress_in_plane_GPa": -2.6, "mean_bond_lengths_A": {"Ge–Ge": 2.428, "Si–Ge": 2.39}, "band_gap_eV": {"HSE06": 0.833, "HSE06 with spin–orbit coupling": 0.741}, "HSE06_valleys_above_conduction_edge_eV": {"Δ": [0.0, 0.0, 0.27], "L": [0.01, 0.02, 0.02, 0.01], "X": [0.19, 0.19, 0.41], "Γ": [0.39]}, "splitting_of_top_two_valence_bands_from_its_parents_under_this_strain_eV": 0.113, "small_cells_own_highest_level_above_the_valence_edge_eV": -0.002, "structure_before_relaxing": {"cell_A": [[7.836, 0.0, 0.0], [0.0, 7.836, 0.0], [0.0, 0.0, 11.458]], "symbols": ["Ge", "Si", "Ge", "Ge", "Ge", "Ge", "Ge", "Ge", "Ge", "Ge", "Ge", "Ge", "Ge", "Ge", "Ge", "Ge", "Ge", "Ge", "Ge", "Ge", "Ge", "Ge", "Ge", "Si", "Ge", "Ge", "Ge", "Ge", "Ge", "Ge", "Ge", "Ge"], "positions_A": [[0.0, 0.0, 0.716], [1.959, 0.0, 2.148], [1.959, 1.959, 3.58], [0.0, 1.959, 5.013], [0.0, 0.0, 6.445], [1.959, 0.0, 7.877], [1.959, 1.959, 9.309], [0.0, 1.959, 10.741], [0.0, 3.918, 0.716], [1.959, 3.918, 2.148], [1.959, 5.877, 3.58], [0.0, 5.877, 5.013], [0.0, 3.918, 6.445], [1.959, 3.918, 7.877], [1.959, 5.877, 9.309], [0.0, 5.877, 10.741], [3.918, 0.0, 0.716], [5.877, 0.0, 2.148], [5.877, 1.959, 3.58], [3.918, 1.959, 5.013], [3.918, 0.0, 6.445], [5.877, 0.0, 7.877], [5.877, 1.959, 9.309], [3.918, 1.959, 10.741], [3.918, 3.918, 0.716], [5.877, 3.918, 2.148], [5.877, 5.877, 3.58], [3.918, 5.877, 5.013], [3.918, 3.918, 6.445], [5.877, 3.918, 7.877], [5.877, 5.877, 9.309], [3.918, 5.877, 10.741]]}, "structure_after_relaxing": {"cell_A": [[7.836, 0.0, 0.0], [0.0, 7.836, 0.0], [0.0, 0.0, 11.414]], "symbols": ["Ge", "Si", "Ge", "Ge", "Ge", "Ge", "Ge", "Ge", "Ge", "Ge", "Ge", "Ge", "Ge", "Ge", "Ge", "Ge", "Ge", "Ge", "Ge", "Ge", "Ge", "Ge", "Ge", "Si", "Ge", "Ge", "Ge", "Ge", "Ge", "Ge", "Ge", "Ge"], "positions_A": [[0.028, -0.0, 0.737], [1.964, 0.005, 2.133], [1.959, 1.932, 3.543], [0.005, 1.955, 4.987], [0.0, 0.004, 6.425], [1.963, 0.005, 7.852], [1.986, 1.959, 9.297], [0.003, 1.954, 10.706], [0.001, 3.917, 0.713], [1.964, 3.915, 2.134], [1.964, 5.906, 3.537], [0.006, 5.881, 4.987], [0.004, 3.914, 6.42], [1.963, 3.913, 7.853], [1.96, 5.877, 9.273], [0.004, 5.882, 10.706], [3.89, 0.028, 0.713], [5.873, 0.003, 2.134], [5.877, 1.958, 3.567], [3.913, 1.955, 4.988], [3.918, 0.0, 6.42], [5.873, 0.005, 7.852], [5.849, 1.954, 9.303], [3.913, 1.954, 10.707], [3.918, 3.89, 0.689], [5.872, 3.914, 2.135], [5.873, 5.877, 3.563], [3.913, 5.881, 4.988], [3.914, 3.918, 6.415], [5.873, 3.912, 7.853], [5.877, 5.881, 9.278], [3.915, 5.882, 10.706]]}}, "second_layer": {"material": "Si0.5Ge0.5", "cell": "one special quasirandom structure of 32 atoms", "unstrained_a_by_Vegards_law_A": 5.541, "mean_strain_in_plane_percent": 0.0, "strain_along_growth_axis_percent": -0.26, "mean_tensile_stress_in_plane_GPa": 0.2, "mean_bond_lengths_A": {"Ge–Ge": 2.439, "Si–Ge": 2.396, "Si–Si": 2.359}, "band_gap_eV": {"HSE06": 1.027, "HSE06 with spin–orbit coupling": 0.968}, "HSE06_valleys_above_conduction_edge_eV": {"Δ": [0.06, 0.06, 0.0], "X": [0.2, 0.2, 0.13], "L": [0.46, 0.46, 0.46, 0.46], "Γ": [1.49]}, "splitting_of_top_two_valence_bands_from_its_parents_under_this_strain_eV": 0.0, "small_cells_own_highest_level_above_the_valence_edge_eV": 0.003, "structure_before_relaxing": {"cell_A": [[7.836, 0.0, 0.0], [0.0, 7.836, 0.0], [0.0, 0.0, 11.082]], "symbols": ["Ge", "Si", "Ge", "Ge", "Ge", "Ge", "Si", "Ge", "Si", "Si", "Si", "Ge", "Si", "Ge", "Ge", "Ge", "Ge", "Si", "Si", "Si", "Ge", "Ge", "Ge", "Si", "Si", "Si", "Ge", "Si", "Si", "Ge", "Si", "Si"], "positions_A": [[0.0, 0.0, 0.693], [1.959, 0.0, 2.078], [1.959, 1.959, 3.463], [0.0, 1.959, 4.848], [0.0, 0.0, 6.234], [1.959, 0.0, 7.619], [1.959, 1.959, 9.004], [0.0, 1.959, 10.389], [0.0, 3.918, 0.693], [1.959, 3.918, 2.078], [1.959, 5.877, 3.463], [0.0, 5.877, 4.848], [0.0, 3.918, 6.234], [1.959, 3.918, 7.619], [1.959, 5.877, 9.004], [0.0, 5.877, 10.389], [3.918, 0.0, 0.693], [5.877, 0.0, 2.078], [5.877, 1.959, 3.463], [3.918, 1.959, 4.848], [3.918, 0.0, 6.234], [5.877, 0.0, 7.619], [5.877, 1.959, 9.004], [3.918, 1.959, 10.389], [3.918, 3.918, 0.693], [5.877, 3.918, 2.078], [5.877, 5.877, 3.463], [3.918, 5.877, 4.848], [3.918, 3.918, 6.234], [5.877, 3.918, 7.619], [5.877, 5.877, 9.004], [3.918, 5.877, 10.389]]}, "structure_after_relaxing": {"cell_A": [[7.836, 0.0, 0.0], [0.0, 7.836, 0.0], [0.0, 0.0, 11.053]], "symbols": ["Ge", "Si", "Ge", "Ge", "Ge", "Ge", "Si", "Ge", "Si", "Si", "Si", "Ge", "Si", "Ge", "Ge", "Ge", "Ge", "Si", "Si", "Si", "Ge", "Ge", "Ge", "Si", "Si", "Si", "Ge", "Si", "Si", "Ge", "Si", "Si"], "positions_A": [[0.0, -0.0, 0.748], [1.976, -0.028, 2.099], [1.989, 1.974, 3.428], [-0.031, 1.99, 4.814], [-0.0, 0.0, 6.221], [1.977, 0.031, 7.628], [1.989, 1.977, 9.006], [0.031, 1.989, 10.385], [0.0, 3.918, 0.743], [1.973, 3.946, 2.046], [1.99, 5.862, 3.428], [0.031, 5.846, 4.814], [-0.0, 3.918, 6.218], [1.974, 3.888, 7.569], [1.989, 5.86, 9.006], [-0.031, 5.847, 10.385], [3.918, 0.0, 0.689], [5.86, 0.028, 2.099], [5.847, 1.974, 3.428], [3.946, 1.989, 4.813], [3.918, -0.0, 6.162], [5.859, -0.031, 7.628], [5.848, 1.976, 9.006], [3.89, 1.989, 10.383], [3.918, 3.918, 0.689], [5.863, 3.89, 2.046], [5.847, 5.862, 3.428], [3.89, 5.847, 4.813], [3.918, 3.918, 6.164], [5.862, 3.948, 7.569], [5.847, 5.859, 9.006], [3.946, 5.847, 10.383]]}}, "superlattice_before_relaxing": {"cell_A": [[7.836, 0.0, 0.0], [0.0, 7.836, 0.0], [0.0, 0.0, 33.699]], "symbols": ["Ge", "Si", "Ge", "Ge", "Ge", "Ge", "Ge", "Ge", "Ge", "Ge", "Ge", "Ge", "Ge", "Ge", "Ge", "Ge", "Ge", "Ge", "Ge", "Ge", "Ge", "Ge", "Ge", "Si", "Ge", "Ge", "Ge", "Ge", "Ge", "Ge", "Ge", "Ge", "Ge", "Si", "Ge", "Ge", "Ge", "Ge", "Ge", "Ge", "Ge", "Ge", "Ge", "Ge", "Ge", "Ge", "Ge", "Ge", "Ge", "Si", "Ge", "Ge", "Ge", "Ge", "Si", "Ge", "Si", "Si", "Si", "Ge", "Si", "Ge", "Ge", "Ge", "Ge", "Si", "Si", "Si", "Ge", "Ge", "Ge", "Si", "Si", "Si", "Ge", "Si", "Si", "Ge", "Si", "Si", "Ge", "Si", "Ge", "Ge", "Si", "Si", "Si", "Ge", "Ge", "Si", "Si", "Si", "Si", "Si", "Ge", "Si"], "positions_A": [[0.028, 0.0, 0.737], [1.964, 0.005, 2.133], [1.959, 1.932, 3.543], [0.005, 1.955, 4.987], [0.0, 0.004, 6.425], [1.963, 0.005, 7.852], [1.986, 1.959, 9.297], [0.003, 1.954, 10.706], [0.001, 3.917, 0.713], [1.964, 3.915, 2.134], [1.964, 5.906, 3.537], [0.006, 5.881, 4.987], [0.004, 3.914, 6.42], [1.963, 3.913, 7.853], [1.96, 5.877, 9.273], [0.004, 5.882, 10.706], [3.89, 0.028, 0.713], [5.873, 0.003, 2.134], [5.877, 1.958, 3.567], [3.913, 1.955, 4.988], [3.918, 0.0, 6.42], [5.873, 0.005, 7.852], [5.849, 1.954, 9.303], [3.913, 1.954, 10.707], [3.918, 3.89, 0.689], [5.872, 3.914, 2.135], [5.873, 5.877, 3.563], [3.913, 5.881, 4.988], [3.914, 3.918, 6.415], [5.873, 3.912, 7.853], [5.877, 5.881, 9.278], [3.915, 5.882, 10.706], [0.028, 0.0, 12.151], [1.964, 0.005, 13.547], [1.959, 1.932, 14.957], [0.005, 1.955, 16.401], [0.001, 3.917, 12.127], [1.964, 3.915, 13.548], [1.964, 5.906, 14.95], [0.006, 5.881, 16.401], [3.89, 0.028, 12.127], [5.873, 0.003, 13.548], [5.877, 1.958, 14.981], [3.913, 1.955, 16.401], [3.918, 3.89, 12.103], [5.872, 3.914, 13.548], [5.873, 5.877, 14.976], [3.913, 5.881, 16.402], [0.0, 7.836, 17.868], [1.976, 7.808, 19.219], [1.989, 1.974, 20.548], [7.806, 1.99, 21.935], [7.836, 0.0, 23.341], [1.977, 0.031, 24.748], [1.989, 1.977, 26.126], [0.031, 1.989, 27.505], [0.0, 3.918, 17.863], [1.973, 3.946, 19.166], [1.99, 5.862, 20.548], [0.031, 5.846, 21.935], [0.0, 3.918, 23.338], [1.974, 3.888, 24.689], [1.989, 5.86, 26.127], [7.805, 5.847, 27.505], [3.918, 0.0, 17.809], [5.86, 0.028, 19.219], [5.847, 1.974, 20.548], [3.946, 1.989, 21.934], [3.918, 0.0, 23.282], [5.859, 7.806, 24.748], [5.848, 1.976, 26.127], [3.89, 1.989, 27.503], [3.918, 3.918, 17.81], [5.863, 3.89, 19.166], [5.847, 5.862, 20.548], [3.89, 5.847, 21.934], [3.918, 3.918, 23.284], [5.862, 3.948, 24.689], [5.847, 5.859, 26.126], [3.946, 5.847, 27.503], [0.0, 7.836, 28.921], [1.976, 7.808, 30.272], [1.989, 1.974, 31.601], [7.806, 1.99, 32.987], [0.0, 3.918, 28.916], [1.973, 3.946, 30.219], [1.99, 5.862, 31.601], [0.031, 5.846, 32.987], [3.918, 0.0, 28.862], [5.86, 0.028, 30.272], [5.847, 1.974, 31.601], [3.946, 1.989, 32.986], [3.918, 3.918, 28.862], [5.863, 3.89, 30.219], [5.847, 5.862, 31.601], [3.89, 5.847, 32.986]]}, "superlattice_after_relaxing": {"cell_A": [[7.836, 0.0, 0.0], [0.0, 7.836, 0.0], [0.0, 0.0, 33.699]], "symbols": ["Ge", "Si", "Ge", "Ge", "Ge", "Ge", "Ge", "Ge", "Ge", "Ge", "Ge", "Ge", "Ge", "Ge", "Ge", "Ge", "Ge", "Ge", "Ge", "Ge", "Ge", "Ge", "Ge", "Si", "Ge", "Ge", "Ge", "Ge", "Ge", "Ge", "Ge", "Ge", "Ge", "Si", "Ge", "Ge", "Ge", "Ge", "Ge", "Ge", "Ge", "Ge", "Ge", "Ge", "Ge", "Ge", "Ge", "Ge", "Ge", "Si", "Ge", "Ge", "Ge", "Ge", "Si", "Ge", "Si", "Si", "Si", "Ge", "Si", "Ge", "Ge", "Ge", "Ge", "Si", "Si", "Si", "Ge", "Ge", "Ge", "Si", "Si", "Si", "Ge", "Si", "Si", "Ge", "Si", "Si", "Ge", "Si", "Ge", "Ge", "Si", "Si", "Si", "Ge", "Ge", "Si", "Si", "Si", "Si", "Si", "Ge", "Si"], "positions_A": [[0.028, -0.0, 0.727], [1.967, 0.005, 2.12], [1.965, 1.93, 3.534], [0.002, 1.955, 4.972], [0.0, 0.008, 6.422], [1.963, 0.007, 7.854], [1.987, 1.957, 9.303], [0.004, 1.952, 10.714], [0.0, 3.919, 0.711], [1.967, 3.913, 2.125], [1.962, 5.906, 3.528], [0.007, 5.882, 4.986], [0.004, 3.911, 6.416], [1.962, 3.911, 7.856], [1.959, 5.879, 9.277], [0.003, 5.884, 10.714], [3.889, -0.001, 0.685], [5.868, -0.007, 2.118], [5.871, 1.957, 3.547], [3.915, 1.954, 4.982], [3.918, 0.001, 6.419], [5.873, 0.006, 7.853], [5.849, 1.953, 9.308], [3.914, 1.952, 10.714], [3.917, 3.919, 0.67], [5.868, 3.926, 2.125], [5.873, 5.879, 3.563], [3.91, 5.882, 4.985], [3.913, 3.917, 6.413], [5.873, 3.912, 7.855], [5.877, 5.883, 9.283], [3.915, 5.884, 10.714], [0.027, 0.001, 12.165], [1.963, 0.003, 13.566], [1.957, 1.937, 14.968], [0.013, 1.978, 16.429], [0.0, 3.917, 12.131], [1.963, 3.915, 13.553], [1.964, 5.899, 14.967], [0.001, 5.857, 16.414], [3.891, 0.029, 12.143], [5.873, 0.007, 13.568], [5.88, 1.965, 15.005], [3.906, 1.979, 16.418], [3.918, 3.889, 12.109], [5.873, 3.91, 13.554], [5.872, 5.871, 14.983], [3.918, 5.857, 16.416], [0.001, 7.832, 17.851], [1.966, 7.813, 19.22], [1.982, 1.976, 20.546], [7.802, 1.992, 21.933], [7.836, 0.0, 23.339], [1.978, 0.032, 24.747], [1.991, 1.98, 26.128], [0.031, 1.994, 27.508], [0.007, 3.921, 17.822], [1.966, 3.942, 19.155], [1.984, 5.86, 20.539], [0.033, 5.844, 21.934], [-0.0, 3.918, 23.337], [1.976, 3.887, 24.686], [1.989, 5.858, 26.127], [7.803, 5.843, 27.508], [3.918, -0.0, 17.838], [5.87, 0.021, 19.218], [5.853, 1.979, 20.531], [3.949, 1.991, 21.919], [3.919, 0.001, 23.273], [5.858, 7.805, 24.747], [5.847, 1.978, 26.126], [3.891, 1.993, 27.505], [3.911, 3.918, 17.812], [5.871, 3.897, 19.142], [5.853, 5.858, 20.544], [3.89, 5.845, 21.921], [3.919, 3.918, 23.276], [5.861, 3.949, 24.686], [5.846, 5.857, 26.126], [3.947, 5.844, 27.505], [-0.0, 7.836, 28.918], [1.979, 7.807, 30.262], [1.993, 1.966, 31.595], [7.816, 1.958, 32.983], [-0.003, 3.918, 28.928], [1.976, 3.948, 30.228], [1.993, 5.871, 31.604], [0.03, 5.879, 32.981], [3.919, 0.0, 28.855], [5.858, 0.03, 30.264], [5.843, 1.959, 31.615], [3.935, 1.959, 32.996], [3.921, 3.918, 28.872], [5.861, 3.888, 30.241], [5.843, 5.878, 31.605], [3.891, 5.877, 32.994]]}, "run_times": ["r²SCAN+rVV10 relaxation of a strained layer in VASP, 2 runs (32 atoms): 937 to 1,157 s each on 16 vCPUs (AMD EPYC, Intel Xeon).", "r²SCAN and HSE06 levels of a strained layer in VASP, 2 runs (32 atoms): 923 to 5,543 s each on 16 vCPUs (AMD EPYC).", "r²SCAN levels of a strained layer, without and with spin–orbit coupling, in VASP, 2 runs (32 atoms): 814 to 1,129 s each on 16 vCPUs (AMD EPYC).", "r²SCAN relaxation of the superlattice in VASP (96 atoms): 1,008 s on 60 vCPUs (AMD EPYC)."]}